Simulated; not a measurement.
{"formula": "KIn3Cl6", "space_group": "P2_1/c", "property": "electric field gradients and quadrupole couplings", "method": {"name": "r²SCAN+rVV10", "program": "dft", "known_error": "In our tests on 74 crystals, 83 quadrupole couplings of various elements lay typically 10% from the measured ones, and within 25% four times in five, though small ones can be far off."}, "notes": ["The gradients are for atoms at rest. Vzz is the tensor's principal value of largest size. A coupling is the size of eQVzz/h, for the isotope's tabulated quadrupole moment Q (Stone, IAEA, INDC(NDS)-0833, 2021). A site's number counts its element's sites in the structure's order.", "Spin–orbit coupling is left out, which can move the gradients at and beside In. In our tests it moved some heavy elements' by next to nothing, and Bi's in Bi₂Se₃ by over half.", "The remaining notes are on the crystal's structure and ground state.", "The gap of a halide in r²SCAN+rVV10 is typically 25 to 35% too narrow, by our tests."], "caution": "Some of these results are doubtful; see the notes after them.", "values": {"sites": {"K": {"Vzz_1e21_V_per_m2": 1.32, "asymmetry": 0.59, "isotope": "39K", "quadrupole_coupling_size_MHz": 1.92, "highest_NQR_line_MHz": 1.01}, "In1": {"Vzz_1e21_V_per_m2": -2.59, "asymmetry": 0.37, "isotope": "115In", "quadrupole_coupling_size_MHz": 48.4, "highest_NQR_line_MHz": 7.97}, "In2": {"Vzz_1e21_V_per_m2": 1.03, "asymmetry": 0.86, "isotope": "115In", "quadrupole_coupling_size_MHz": 19.1, "highest_NQR_line_MHz": 2.99}, "Cl1": {"Vzz_1e21_V_per_m2": 8.83, "asymmetry": 0.42, "Vzz_axis": "towards a neighbouring In", "isotope": "35Cl", "quadrupole_coupling_size_MHz": 17.4, "highest_NQR_line_MHz": 8.98}, "Cl2": {"Vzz_1e21_V_per_m2": 12.0, "asymmetry": 0.24, "Vzz_axis": "towards a neighbouring In", "isotope": "35Cl", "quadrupole_coupling_size_MHz": 23.7, "highest_NQR_line_MHz": 11.9}, "Cl3": {"Vzz_1e21_V_per_m2": 8.88, "asymmetry": 0.6, "Vzz_axis": "towards a neighbouring In", "isotope": "35Cl", "quadrupole_coupling_size_MHz": 17.5, "highest_NQR_line_MHz": 9.28}}}, "structure": {"cell": {"a": 6.806, "b": 8.222, "c": 11.889, "beta": 119.64}, "sites": [["K", "2a", 0, 0, 0], ["In", "2d", 0.5, 0, 0.5], ["In", "4e", 0.1974, 0.0796, 0.7375], ["Cl", "4e", 0.1551, 0.1545, 0.4726], ["Cl", "4e", 0.2779, 0.7399, 0.4279], ["Cl", "4e", 0.3979, 0.0653, 0.2689]], "relaxed_in": "r²SCAN+rVV10", "starting_structure": "a calculated one from the Alexandria database"}, "ground_state": {"method": "r²SCAN+rVV10", "program": "dft", "energy_above_hull_meV_per_atom": 29, "magnetic_order": "none"}, "notes_on_the_results": {"notes": ["By Löwdin's projections, Cl1's p orbital along the axis of Vzz holds 1.73 electrons, and the two across it 1.87 each on average; Cl2's p orbital along the axis of Vzz holds 1.69 electrons, and the two across it 1.90 each on average; Cl3's p orbital along the axis of Vzz holds 1.72 electrons, and the two across it 1.87 each on average. These counts move charge from anions to cations, so they compare only between sites with like neighbours, and to about 0.03 electron. In our tests such counts followed large changes of a gradient, but not always those of about 10%.", "Where the asymmetry is near 1, Vzz's sign and axis say little."]}, "run_times": {"this_property": ["r²SCAN+rVV10 single point with electric field gradients (20 atoms, 72 k-points): 16 s on 16 vCPUs (Intel Xeon).", "r²SCAN+rVV10 single point (20 atoms, 72 k-points): 26 s on 16 vCPUs (Intel Xeon).", "Together these used 11 vCPU-minutes."]}}